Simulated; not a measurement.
{"step": "Cu(CF2C(O)CHC(CF3)O)(hfac)* → Cu(CF2C(O)CHC(CF3)O)* + hfac*", "abbreviations": {"hfac": "hexafluoroacetylacetonate, C5HO2F6"}, "face": "η₂-CuAl(001)", "about": "Part of a network of reactions for the thermal atomic layer deposition of CuAl on itself. The slab was cut from the crystal at rev-vdW-DF2's lattice (a = 12.064, b = 4.085, c = 6.914 Å), and is 11.3 Å thick, with its lowest 70% of atoms held and Al and Cu outermost. That cell is monoclinic, with β = 124.9°. In rev-vdW-DF2 it had the lowest surface energy of 43 endings of 6 low-index faces that aren't polar, each in its smallest cell, at chemical potentials midway between those of the film's equilibria with its two neighbouring solids. In rev-vdW-DF2's tests of this slab with Cl, CO and an adatom, a finer k-mesh than the energies' moved an energy of adsorption by up to 0.02 eV (1.6%), a wider cell (where the site was the same) by 0.01 eV (1.1%), and more held layers by 0.05 eV (3.6%), where the percentages are of those energies' mean size. The film is taken to be this form of the crystal, though it may grow in another, or be amorphous.", "method": "Plane-wave PAW DFT in our DFT code. rev-vdW-DF2 made the structures and vibrations, from starts that learned potentials proposed, and r²SCAN+rVV10, optB88-vdW and RPBE are single points on those structures. optB88-vdW is close kin to rev-vdW-DF2, so their agreement shows little, and RPBE has no dispersion, so it binds large fragments too weakly. A star marks what is adsorbed. Each fragment is alone in its cell on a clean face, where a film that grows is crowded and rough. Energies are electronic, with no zero-point energy unless they say so. The slab is Al72Cu66, with its lowest 96 atoms held, in a cell of 1.48 nm² by 30 Å, with a dipole correction. Its k-mesh is 2×2 shifted for structures and 3×3 shifted for energies, which are extrapolated from a Gaussian smearing of 0.2 eV. Each energy had a search for lower electronic states. rev-vdW-DF2's also tested for a magnet, and the other methods have spin only where it found one. Wavenumbers are with the slab held still, so by the reduced mass the stretch of a bond to one of its atoms is too low, by up to about half where that atom is much the lighter. Reactants and products are each at their lowest found, and apart, from runs that aren't among those timed here. Atoms count as bonded within 1.22 times the sum of their covalent radii plus 0.1 Å, and hollows of different stacking aren't told apart.", "search": "The learned potential PET-MAD began 64 scans, and refined the lowest. Another learned potential climbed from 32 copies of the lowest tops. A second search began from a low pose of Cu(CF2C(O)CHC(CF3)O)(hfac)* that DFT had relaxed. DFT tried 4 of the lowest paths, and a lower one may exist. Moves between sites and conformers are taken to be faster than the step. One calculator jumped between all these structures, which is the likely cause of any warning on its trajectory's energy.", "known_errors": ["Against 15 barriers of small molecules on Ru, Rh, Ir and NiAl, derived from measurements (three are those of functionals that match molecular beams, one of them RPBE), the mean absolute error was 0.41 eV (46% of the mean size) in rev-vdW-DF2, 0.50 (55%) in r²SCAN+rVV10, 0.35 (39%) in optB88-vdW and 0.16 (18%) in RPBE. On average rev-vdW-DF2 put the 7 from the gas 0.56 eV (77%) too low, the 5 splittings on the surface 0.29 eV (31%) too low and the 3 recombinations 0.28 eV (22%) too high. In rev-vdW-DF2, 29 differences between them of over 0.2 eV (0.87 on average) were 58% off, and 86% had the right sign. So rev-vdW-DF2 missed our pass mark (0.2 eV and 25%, with differences under 50% off and 85% right in sign). RPBE met it. Trends between faces are barely tested. No measured case had a halogen, a precursor or a large ligand, or was on Mo or a silicide.", "In all 26 whole reactions that were checked against tabulated enthalpies (of metal halides, carbonyls and RuO₄), all four methods put the way from the gaseous precursor to the film too far uphill, by a mean 1.6 to 1.9 eV a molecule (47% to 57% of the mean size). Their spread doesn't show this error, and how it's shared among the steps is unknown.", "A random 162 steps were searched again on PET-MAD alone, about three times as hard and from another seed. In rev-vdW-DF2 its top was over 0.1 eV lower (about 14% of a typical barrier) in 24, and that much higher in 11. Only 10 of the lower ones were converged saddles that lead to the products, and those were at most 0.5 eV lower.", "As a test of the program alone, VASP made r²SCAN+rVV10 single points on the same structures for 1099 steps of smaller fragments without spin. Its barriers differed from our DFT code's by a mean 0.004 eV (0.6% of their mean size), and by at most 0.03."], "outcome": "On the lowest proposed path DFT couldn't converge this step's saddle, so the barrier is only an estimate, which may be too high or too low. The top is no stationary point: DFT relaxed it with its reacting coordinates held where PET-MAD's path was highest, and with springs on any other bond within the adsorbate that was about to part. ", "reaction_energy_eV": {"rev-vdW-DF2": -0.75, "r²SCAN+rVV10": -0.53, "optB88-vdW": -0.75, "RPBE": -0.6, "range": "0.22 eV, 33% of their mean size (0.22 eV without RPBE)", "signs": "agree"}, "in_rev-vdW-DF2": {"apart": {"Cu(CF2C(O)CHC(CF3)O)(hfac)*": "Cu to 2 Al and 2 Cu; O to 1 Al (×4)", "Cu(CF2C(O)CHC(CF3)O)*": "Cu to 3 Al and 2 Cu; O to 1 Al (×2); C to 1 Al", "hfac*": "O to 1 Al (×2); C to 1 Al"}, "at_the_top": {"bonds_to_the_slab_Å": {"Cu1–Cu(s)": [2.35], "Cu1–Al(s)": [2.47], "O2–Al(s)": [1.79], "O7–Al(s)": [1.8], "O16–Al(s)": [1.8], "O21–Al(s)": [1.78]}, "own_bonds_Å": {"O2–C3": 1.29, "C3–C4": 1.4, "C4–C6": 1.39, "C6–O7": 1.3, "C6–C8": 1.52, "C8–F9": 1.37, "C8–F10": 1.35, "C8–F11": 1.35, "C3–C12": 1.52, "C12–F13": 1.35, "C12–F14": 1.35, "C12–F15": 1.37, "O16–C17": 1.31, "C17–C18": 1.43, "C18–C20": 1.37, "C20–O21": 1.3, "C20–C22": 1.53, "C22–F23": 1.35, "C22–F24": 1.38, "C22–F25": 1.35, "Cu1–C26": 2.02, "C17–C26": 1.45, "C26–F27": 1.36, "C26–F28": 1.37}, "bader_charge_e": -3.1, "bader_charges_e": {"Cu1": 0.01, "O2": -1.36, "C3": 0.73, "C4": 0.0, "C6": 0.73, "O7": -1.34, "C8": 1.73, "F9": -0.63, "F10": -0.62, "F11": -0.63, "C12": 1.72, "F13": -0.63, "F14": -0.63, "F15": -0.64, "O16": -1.33, "C17": 0.7, "C18": -0.01, "C20": 0.72, "O21": -1.35, "C22": 1.72, "F23": -0.63, "F24": -0.65, "F25": -0.63, "C26": 0.98, "F27": -0.63, "F28": -0.63}, "work_function_eV": {"clean": 4.1, "with_it": 4.85}, "d_band_centre_of_the_bonded_atoms_when_clean_eV": -3.42, "moment_of_the_cell_μB": 0.4, "largest_move_of_a_slab_atom_Å": 0.4}}, "notes": ["Another path has a saddle in rev-vdW-DF2, at +0.81 eV from this top.", "Past the top further bonds part, to give Cu(CF2C(O)CHC(CF3)O)* + CF2CCHC(CF3)O* + F* + O*, so the path doesn't end at the equation's products, and any backward rate follows only from detailed balance.", "In RPBE the top lies below the reactants or the products, so the barrier is only the rise to the higher of those."], "run_times": ["a search for a fragment's poses with the learned potential PET-MAD (166 atoms): 2,823 s on 16 vCPUs (AMD EPYC).", "a search for a step's saddles with the learned potential PET-MAD, 2 runs (166 atoms): 5,093 to 6,170 s each on 16 vCPUs (Intel Xeon).", "rev-vdW-DF2 search for a saddle and its ends in our DFT code, with the learned potential PET-MAD choosing the steps, 3 runs (166 atoms): 948 to 13,168 s each on 16 vCPUs (AMD EPYC, Intel Xeon).", "rev-vdW-DF2 relaxation of a slab in our DFT code (138 atoms): 83 s on 16 vCPUs (AMD EPYC).", "rev-vdW-DF2 single point on a slab in our DFT code, with a search for lower electronic states, 3 runs (138 to 166 atoms): 58 to 2,592 s each on 16 vCPUs (AMD EPYC, Intel Xeon).", "r²SCAN+rVV10 single point on a slab in our DFT code, with a search for lower electronic states (138 atoms): 311 s on 16 vCPUs (AMD EPYC).", "optB88-vdW single point on a slab in our DFT code, with a search for lower electronic states (138 atoms): 238 s on 16 vCPUs (Intel Xeon).", "RPBE single point on a slab in our DFT code, with a search for lower electronic states (138 atoms): 166 s on 16 vCPUs (Intel Xeon).", "searches for saddles and their ends with a learned potential, and not DFT (166 atoms): 38 s on one shared H100.", "r²SCAN+rVV10 single point on a slab in our DFT code, with a search for lower electronic states (166 atoms): 595 s on 32 vCPUs (Intel Xeon).", "optB88-vdW single point on a slab in our DFT code, with a search for lower electronic states (166 atoms): 503 s on 32 vCPUs (AMD EPYC).", "RPBE single point on a slab in our DFT code, with a search for lower electronic states (166 atoms): 837 s on 32 vCPUs (Intel Xeon).", "rev-vdW-DF2 force constants of an adsorbate by finite differences in our DFT code, 5 runs (166 atoms): 1,567 to 5,225 s each on 16 vCPUs (AMD EPYC, Intel Xeon)."]}